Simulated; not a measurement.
{"formula": "CmTe2", "space_group": "P4/nmm", "property": "band gap", "method": {"name": "HSE06, without phonons or spin–orbit coupling", "program": "dft", "known_error": "In our tests HSE06 left no gap in two magnets that are measured to have one of about 1 eV or more."}, "notes": ["The calculation keeps the crystal's symmetry, so it could miss a gap that needs orbitals or charges to order, or atoms to pair.", "The remaining notes are on the crystal's structure and ground state.", "Nearly all the compounds of Cm from which the hull is built are copies of like elements' compounds, so a missing competing phase is likelier than usual."], "caution": "The crystal's structure or ground state is in some doubt; see the notes after the results.", "values": {"band_gap_eV": 0.0}, "structure": {"origin_choice": 2, "cell": {"a": 4.455, "c": 8.984}, "sites": [["Cm", "2c", 0.25, 0.25, 0.272], ["Te", "2a", 0.75, 0.25, 0], ["Te", "2c", 0.25, 0.25, 0.6303]], "relaxed_in": "r²SCAN+rVV10", "starting_structure": "a guess, made by putting other elements into another crystal's structure, with its cell estimated from like compounds, by learned potentials and a fit to DFT's volumes"}, "ground_state": {"method": "r²SCAN+rVV10", "program": "dft", "energy_above_hull_meV_per_atom": 0, "band_gap_eV": 0.0, "band_gap_with_spin_orbit_eV": 0.0, "magnetic_order": "antiferromagnetic", "kind_of_order_is_decided_in_this_method": false}, "notes_on_the_results": {"notes": ["The remaining notes are on the crystal's structure and ground state.", "The magnetic order is undecided, since the lowest states are too close to rank with confidence.", "r²SCAN+rVV10 can choose the wrong magnetic order in a metal."]}, "run_times": {"this_property": ["HSE06 single point with band energies, 2 runs (12 atoms, 54 k-points, bands at 8 k-points, spin-polarised): 6.9 to 7.0 min each on 32 vCPUs (Intel Xeon).", "PBEsol+U single point, 3 runs (12 atoms, 8 k-points, spin-polarised): 17 to 24 s each on 4 vCPUs (Intel Xeon), summing to 58 s.", "PBEsol+U search for the lowest filling of the orbitals (12 atoms, 8 k-points, spin-polarised, light settings): 28 s on 4 vCPUs (Intel Xeon).", "Together these used 7.5 vCPU-hours."]}}